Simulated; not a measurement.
{"title": "CF₃I breaking its C–I bond, on bare NiO(100)", "sort": "an etchant's dissociation", "process": "chemical etching, by neutral molecules or atoms in a vacuum, with no ions, light or solvent", "equation": "the surface + CF₃I(g) → CF₃ (near the surface, with no covalent bond to it) + I (on 2 Ni)", "notation": "A star marks an atom that is bound to the rest of the solid, a dot a dangling bond, and (g) one molecule or atom in the gas.", "surface": "bare NiO(100).", "molecules": ["CF₃I, trifluoroiodomethane"], "series": [{"series": "A molecule breaks one of its bonds on a bare surface (the surface: bare NiO(100))", "what_changes": "the etchant", "here": "CF₃I"}, {"series": "A molecule breaks one of its bonds on a bare surface (the etchant: CF₃I)", "what_changes": "the surface and its site", "here": "bare NiO(100)"}], "method": {"slab": "The slab was cut from the bulk crystal, with 3 planes, of which the lowest is held. Its (111) planes of Ni have opposed moments, and the lattice is cubic, at that state's relaxed volume. Its back is bare and relaxed. For this record DFT relaxed all but the 32 held atoms of the slab's 96 (Ni₄₈O₄₈), in a periodic cell of 11.74 by 11.74 Å at 90° (1.38 nm²) that is 22.5 Å high.", "dft": "Plane-wave PAW DFT, with a cutoff of 570 eV (around which the plane waves fade out), the Γ point alone, Gaussian smearing of 0.01 eV and a dipole correction. Each gas is one molecule in a box, at the same cutoff. Structures were converged on r²SCAN+rVV10's own forces, to 0.03 eV/Å unless a doubt says otherwise, by our optimiser, in which a learned potential only chooses the next point. Each energy is then a single point with a search for lower electronic states, magnetic ones included. The values in HSE06-D3(BJ), rev-vdW-DF2 and RPBE are such single points on r²SCAN+rVV10's structures, and not those methods' own minima or saddles. RPBE has no dispersion term, so can put a state that dispersion binds, as it does a large adsorbed molecule, far too high.", "search": "Paths were searched with the potential PET-MAD (PET-MAD-S 1.6, learned from r²SCAN without spin), with D3(BJ) added. From 1 choice of reacting atoms it relaxed 168 poses with the bonds half made, tried to climb from 21 of them to saddles, and drove the bonds from 16 other starts, and found 17 paths, repeats included. 3 of the lowest paths were then tried in DFT. The record gives one that runs downhill from the gas if there is one, and otherwise the lowest, preferring those without side reactions. Each saddle has a negative curvature in DFT, and was followed down on both sides. A lower path, or another reaction altogether, may exist. Any barrier between the gas and the path's start wasn't searched for in DFT. Beside those counts, a second search from 25 new starts, with another learned potential, offered DFT two further paths. The lowest product was sought from poses of the whole gas, and then by 652 relaxations in another learned potential, with the fragments set down at random sites or as in like cases' products. DFT relaxed 3 of the forms that those searches gave. The times that are listed leave out those searches' runs on the potentials.", "zero_point_terms": "They are harmonic, from the vibrations of 15 atoms at and around the reacting bonds, with all the others held.", "warnings": "The optimiser's points go through the program's interface for dynamics, which can warn of a trajectory's energy whenever the search jumps to an unrelated structure. A real change of electronic state at a given structure shows against its single point, and is then listed as a doubt."}, "known_errors": ["This sort of step hasn't been checked against measurements. Where 17 saddles from the same search were set against experiments, mostly for small molecules on silicon and metals, r²SCAN+rVV10's energy from the gas was off by 0.38 eV on average (70% of their mean size), and too low in 16.", "In a random 44 steps with a whole barrier, a harder search from another seed moved that by a mean 0.04 eV (3%), and lowered no highest saddle by over 0.05 eV, but in two it found only a barrier 0.3 or 0.5 eV (5 or 48%) higher. Of eight with a partial or stray path, it lowered one by 1.05 eV (75% of those barriers' mean). Of 11 with no barrier, it gave a saddle in one. ", "Energies are electronic ones, extrapolated to no smearing, with no zero-point, thermal or entropy terms and no spin–orbit coupling. They hold for this slab and coverage, and the slab's size wasn't varied for this case.", "The usual search tries only some starts, at nearby pairs of sites, so for a dissociation it can miss a much easier route, such as an attack from another side or by a farther atom."], "doubts": ["No Hubbard U is applied to Ni.", "Some of these results are doubtful; see the notes after them."], "reacting_bonds": {"mechanism_searched": "One C–I bond parts. The halves were drawn towards open atoms of the surface, but are free to end anywhere, or to part further.", "site_and_mechanism": "with I drawn to Ni and C to O", "bonds_to_break": ["I101–C97"], "pairs_that_the_search_drew_together": ["Ni65–I101", "O81–C97"]}, "outcome": "One saddle was found on the path. The path's end is barely a minimum, and would hardly last. The lowest product found with no other bond of the gas parted, no halogen in an anion's site and no new bond between anions is CF₃ (on 1 O) + I (on 2 Ni). DFT also met a lower product, in which I101 has taken O81's site, for a reaction energy of -2.21 eV in r²SCAN+rVV10.", "values": [{"quantity": "barrier", "definition": "The energy of the saddle less that of the path's start.", "eV": {"r²SCAN+rVV10": 1.06, "HSE06-D3(BJ)": 1.79, "rev-vdW-DF2": 0.76, "RPBE": 0.9}, "agreement": "The slab's 3 methods with dispersion span 1.03 eV, or 97% of r²SCAN+rVV10's value.", "zero_point_term_to_add_eV": {"r²SCAN+rVV10": -0.04}}, {"quantity": "saddle's energy from the gas", "definition": "The energy of the saddle less that of the reactants apart. It's negative where the saddle lies below the gas's level.", "eV": {"r²SCAN+rVV10": 0.39, "HSE06-D3(BJ)": 1.19, "rev-vdW-DF2": 0.24, "RPBE": 1.16}, "agreement": "The slab's 3 methods with dispersion agree on the sign, and span 0.95 eV, or 244% of r²SCAN+rVV10's value. RPBE, without dispersion, has the same sign as r²SCAN+rVV10.", "zero_point_term_to_add_eV": {"r²SCAN+rVV10": -0.02}}, {"quantity": "reverse barrier", "definition": "The energy of the saddle less that of the path's end.", "eV": {"r²SCAN+rVV10": 0.01, "HSE06-D3(BJ)": 0.02, "rev-vdW-DF2": -0.01, "RPBE": -0.03}, "agreement": "The slab's 3 methods with dispersion lie on both sides of zero, and span 0.03 eV.", "zero_point_term_to_add_eV": {"r²SCAN+rVV10": -0.01}}, {"quantity": "largest rise", "definition": "Each method's own largest rise from one state to a later one, between the reactants and the products, among the states that it calculated. In r²SCAN+rVV10 it's from the path's start to the saddle.", "eV": {"r²SCAN+rVV10": 1.06, "HSE06-D3(BJ)": 1.79, "rev-vdW-DF2": 0.77, "RPBE": 1.19}, "agreement": "The slab's 3 methods with dispersion span 1.02 eV, or 96% of r²SCAN+rVV10's value.", "zero_point_term_to_add_eV": {"r²SCAN+rVV10": -0.04}}, {"quantity": "adsorption energy", "definition": "The energy of the path's start less that of the reactants apart. It's negative where the gas binds, before it reacts. Only places near the reacting sites were searched.", "eV": {"r²SCAN+rVV10": -0.67, "HSE06-D3(BJ)": -0.6, "rev-vdW-DF2": -0.53, "RPBE": 0.26}, "agreement": "The slab's 3 methods with dispersion agree on the sign, and span 0.14 eV, or 21% of r²SCAN+rVV10's value. RPBE, without dispersion, has the opposite sign to r²SCAN+rVV10.", "zero_point_term_to_add_eV": {"r²SCAN+rVV10": 0.01}}, {"quantity": "reaction energy", "definition": "The energy of the path's end less that of the reactants apart. It's negative where the step releases energy. The product is the minimum in which this path ends, and may not be the lowest.", "eV": {"r²SCAN+rVV10": 0.38, "HSE06-D3(BJ)": 1.17, "rev-vdW-DF2": 0.24, "RPBE": 1.19}, "agreement": "The slab's 3 methods with dispersion agree on the sign, and span 0.93 eV, or 245% of r²SCAN+rVV10's value. RPBE, without dispersion, has the same sign as r²SCAN+rVV10.", "zero_point_term_to_add_eV": {"r²SCAN+rVV10": -0.01}}, {"quantity": "reaction energy to the lowest product found", "definition": "The energy of the same bond's splitting, to the lowest product found, which DFT met as it tried other paths and adsorbed forms, and relaxed again. No path to that product was calculated. This case's series take this value. In it C97 is bonded to O81, F100, F99 and F98; I101 is bonded to Ni77 and Ni65. The lowest product also has Ni33–O81 parted, which its energy includes.", "eV": {"r²SCAN+rVV10": -1.86, "HSE06-D3(BJ)": -1.8, "rev-vdW-DF2": -1.78, "RPBE": -0.78}, "agreement": "The slab's 3 methods with dispersion agree on the sign, and span 0.08 eV, or 4% of r²SCAN+rVV10's value. RPBE, without dispersion, has the same sign as r²SCAN+rVV10."}], "rate_constants": {"about": "log₁₀ of rates in s⁻¹ over one saddle at one site, by harmonic transition-state theory. Each takes its method's energies, and r²SCAN+rVV10's quantum vibrations of the atoms that the zero-point terms cover, with those under 50 cm⁻¹ raised to that. The spread is that of the methods with dispersion. It isn't the whole error, since tunnelling, other paths, anharmonic motion and the other atoms' entropy are left out. None is given where a barrier is too low for the theory, or from a molecule that the method binds by under 3kT. They haven't been checked against measurements, and aren't rates of growth or etching.", "tables": [{"of": "From the gas over the saddle. It's for a free site and an ideal gas at 1 Torr, and holds while adsorbed molecules mostly desorb again. None is given where they would mostly fill the site.", "rates": [{"celsius": 25, "log10_per_second": {"r²SCAN+rVV10": -5.5, "HSE06-D3(BJ)": -19.0, "rev-vdW-DF2": -2.9, "RPBE": -18.5}, "spread_in_decades": 16.1}, {"celsius": 250, "log10_per_second": {"r²SCAN+rVV10": -2.3, "HSE06-D3(BJ)": -9.9, "rev-vdW-DF2": -0.8, "RPBE": -9.7}, "spread_in_decades": 9.1}, {"celsius": 600, "log10_per_second": {"r²SCAN+rVV10": -0.4, "HSE06-D3(BJ)": -4.9, "rev-vdW-DF2": 0.5, "RPBE": -4.8}, "spread_in_decades": 5.4}]}, {"of": "From the path's start over the saddle. The molecule can desorb instead, so this doesn't rank gases by how readily they react.", "rates": [{"celsius": 25, "log10_per_second": {"r²SCAN+rVV10": -4.5, "HSE06-D3(BJ)": -16.7, "rev-vdW-DF2": 0.6, "RPBE": null}, "spread_in_decades": 17.3}, {"celsius": 250, "log10_per_second": {"r²SCAN+rVV10": 3.2, "HSE06-D3(BJ)": -3.8, "rev-vdW-DF2": 6.1, "RPBE": null}, "spread_in_decades": 9.9}, {"celsius": 600, "log10_per_second": {"r²SCAN+rVV10": 7.2, "HSE06-D3(BJ)": 3.1, "rev-vdW-DF2": 9.0, "RPBE": null}, "spread_in_decades": 5.9}]}]}, "notes": ["HSE06-D3(BJ)'s values are less sure, since the program warned of the surface before the step, the path's start, the saddle and the path's end (dispersion reference change).", "D3's coefficients for Ni switch near these structures, by a step of about 0.07 eV for each such atom, so HSE06-D3(BJ)'s values, and any that build on them, are less sure.", "rev-vdW-DF2's values are less sure, since the program warned of the saddle and the path's end (unconfirmed state).", "RPBE's values are less sure, since the program warned of the path's end (unconfirmed state)."], "states": {"about": "All of these are r²SCAN+rVV10's, unless a key names another method. An atom's number is its place in the cell, and a bonded neighbour is any atom within about 1.3 times the sum of the covalent radii, which at a saddle can be a mere contact. Energies count from the surface before the step, with any arriving gas far away. An imaginary wavenumber is from DFT's curvature along a direction that the optimiser's model gave, so its size is a lower limit. Atoms' moments are Hirshfeld's. A slab's gap and edges are those of the whole thin slab at its k-points, surface states and underside included, so they aren't the material's own. Where a molecule has no bound empty level, its LUMO is a state of its box. The dipole is the whole cell's, and is positive where its positive end is on top.", "in_order": [{"state": "the surface before the step", "is": "a minimum", "bonded_neighbours_Å": {"Ni65": "O49 2.04, O93 2.07, O96 2.07, O84 2.08, O81 2.08", "O81": "Ni33 2.06, Ni73 2.07, Ni74 2.07, Ni66 2.08, Ni65 2.08"}, "bader_charges_e": {"Ni65": 1.25, "O81": -1.25}, "moments_muB": {"cell": 0.0, "Ni1": 1.6, "Ni2": 1.6, "Ni3": 1.6, "Ni4": 1.6}, "gap_eV": {"r²SCAN+rVV10": 1.88, "HSE06-D3(BJ)": 3.6}, "band_edges_from_the_vacuum_eV": {"r²SCAN+rVV10": {"highest_filled": -4.78, "lowest_empty": -2.9}, "HSE06-D3(BJ)": {"highest_filled": -5.6, "lowest_empty": -2.0}}, "dipole_e_Å": 0.0}, {"state": "the arriving gas", "is": "a molecule of CIF₃", "lengths_Å": {"I101–C97": 2.16}, "bonded_neighbours_Å": {"C97": "F100 1.33, F99 1.33, F98 1.33, I101 2.16", "I101": "C97 2.16"}, "bader_charges_e": {"C97": 1.86, "I101": 0.13}, "homo_lumo_gap_eV": {"r²SCAN+rVV10": 4.68, "HSE06-D3(BJ)": 5.56}}, {"state": "the path's start", "is": "a minimum", "energy_eV": -0.67, "lengths_Å": {"I101–C97": 2.17, "Ni65–I101": 2.8, "O81–C97": 3.37}, "bonded_neighbours_Å": {"Ni65": "O49 2.08, O81 2.08, O84 2.09, O93 2.09, O96 2.10, I101 2.80", "O81": "Ni33 2.05, Ni74 2.06, Ni66 2.08, Ni73 2.08, Ni65 2.08", "C97": "F98 1.32, F99 1.33, F100 1.34, I101 2.17", "I101": "C97 2.17, Ni65 2.80"}, "bader_charges_e": {"Ni65": 1.22, "O81": -1.25, "C97": 1.85, "I101": 0.19, "sum over the atoms from the gas": 0.04}, "moments_muB": {"cell": 0.0, "Ni1": 1.6, "Ni2": 1.6, "Ni3": 1.6, "Ni4": 1.6}, "gap_eV": {"r²SCAN+rVV10": 1.49, "HSE06-D3(BJ)": 2.8}, "dipole_e_Å": 0.18}, {"state": "the saddle", "is": "a saddle", "energy_eV": 0.39, "lengths_Å": {"I101–C97": 3.3, "Ni65–I101": 2.64, "O81–C97": 3.07}, "imaginary_wavenumber_per_cm": 18, "bonded_neighbours_Å": {"Ni65": "O81 2.09, O84 2.12, O93 2.12, O96 2.13, O49 2.19, I101 2.64", "O81": "Ni33 2.02, Ni74 2.06, Ni66 2.07, Ni73 2.08, Ni65 2.09", "C97": "F99 1.31, F98 1.34, F100 1.35", "I101": "Ni65 2.64"}, "bader_charges_e": {"Ni65": 1.18, "O81": -1.24, "C97": 1.94, "I101": -0.48, "sum over the atoms from the gas": -0.57}, "moments_muB": {"cell": 0.0, "Ni79": 1.61, "Ni68": -1.61, "Ni1": 1.6, "Ni2": 1.6}, "gap_eV": {"r²SCAN+rVV10": 0.33, "HSE06-D3(BJ)": 1.23}, "dipole_e_Å": -0.64}, {"state": "the path's end", "is": "a minimum", "energy_eV": 0.38, "lengths_Å": {"I101–C97": 3.9, "Ni65–I101": 2.81, "O81–C97": 2.74}, "bonded_neighbours_Å": {"Ni65": "O93 2.09, O81 2.10, O96 2.11, O84 2.11, O49 2.16, I101 2.81", "O81": "Ni33 2.03, Ni74 2.08, Ni73 2.08, Ni66 2.08, Ni65 2.10", "C97": "F99 1.31, F100 1.34, F98 1.34", "I101": "Ni65 2.81, Ni77 2.84"}, "bader_charges_e": {"Ni65": 1.2, "O81": -1.24, "C97": 1.96, "I101": -0.49, "sum over the atoms from the gas": -0.54}, "moments_muB": {"cell": 0.0, "Ni68": -1.61, "Ni1": 1.6, "Ni3": 1.6, "Ni2": 1.6}, "gap_eV": {"r²SCAN+rVV10": 0.34, "HSE06-D3(BJ)": 1.34}, "dipole_e_Å": -0.56, "other_bonds_since_the_reactants": "Ni77–I101 formed"}]}, "structures": {"about": "Positions in Å of the reacting groups and the atoms that hold them, with the vacuum along +z. The minima and saddles are r²SCAN+rVV10's. The slab is periodic in its plane, so two bonded atoms may be printed a cell apart.", "the path's start": "Ni33 13.20 13.20 8.06; O49 11.73 11.73 8.08; Ni65 11.72 11.74 10.15; Ni66 11.71 14.67 10.10; Ni73 14.65 11.73 10.10; Ni74 14.65 14.67 10.10; Ni77 8.78 11.74 10.09; O81 13.19 13.21 10.11; O84 13.20 10.25 10.10; O93 10.24 13.21 10.10; O96 10.24 10.26 10.12; C97 13.70 12.42 13.35; F98 13.79 13.71 13.06; F99 14.01 12.25 14.63; F100 14.61 11.76 12.61; I101 11.71 11.66 12.95", "the saddle": "Ni33 13.20 13.19 8.06; O49 11.67 11.67 8.04; Ni65 11.71 11.73 10.23; Ni66 11.71 14.66 10.10; Ni73 14.65 11.73 10.13; Ni74 14.65 14.66 10.12; Ni77 8.81 11.74 10.13; O81 13.18 13.21 10.08; O84 13.20 10.24 10.07; O93 10.23 13.23 10.04; O96 10.24 10.24 9.86; C97 13.93 12.86 13.04; F98 14.37 14.06 12.64; F99 14.04 12.75 14.34; F100 14.68 11.90 12.44; I101 11.02 11.34 12.75", "the path's end": "Ni33 13.20 13.19 8.07; O49 11.71 11.70 8.05; Ni65 11.68 11.74 10.21; Ni66 11.71 14.67 10.10; Ni73 14.65 11.73 10.12; Ni74 14.65 14.66 10.12; Ni77 8.84 11.74 10.22; O81 13.18 13.20 10.10; O84 13.18 10.25 10.10; O93 10.25 13.25 10.02; O96 10.25 10.23 9.84; C97 13.72 13.21 12.79; F98 14.48 14.29 12.52; F99 13.34 13.23 14.04; F100 14.41 12.10 12.53; I101 10.30 11.34 12.63"}, "notes_on_the_results": {"doubts": ["The program warned of the lowest product in HSE06-D3(BJ) (dispersion reference change).", "The single point of the saddle has a force of 0.10 eV/Å, where the run that made its structure had 0.01."]}, "run_times": ["search for the step's paths with the learned potential PET-MAD and D3(BJ) (101 atoms): 2,453 s on 16 vCPUs (AMD EPYC).", "starts for a second search with the learned potential PET-MAD and D3(BJ) (101 atoms): 312 s on 8 vCPUs (AMD EPYC).", "searches for saddles and their ends with a learned potential, and not DFT (101 atoms): 135 s on one shared H100.", "single points on a second search's paths with the learned potential PET-MAD and D3(BJ) (101 atoms): 82 s on 4 vCPUs (Intel Xeon).", "r²SCAN+rVV10 relaxation, with the learned potential PET-MAD choosing the steps, 7 runs (96 to 101 atoms): 204 to 549 s each on 16 vCPUs (AMD EPYC, AMD EPYC 9755, Intel Xeon 6975P-C).", "r²SCAN+rVV10 single point, with a search for lower electronic states, 17 runs (96 to 101 atoms): 357 to 2,590 s each on 16 vCPUs (AMD EPYC, AMD EPYC 9755, Intel Xeon, Intel Xeon 6975P-C).", "r²SCAN+rVV10 relaxation of a molecule in the DFT code, with the learned potential PET-MAD choosing the steps (5 atoms): 33 s on 8 vCPUs (Intel Xeon).", "r²SCAN+rVV10 single point of a molecule in the DFT code, with a search for lower electronic states (5 atoms): 36 s on 8 vCPUs (Intel Xeon).", "r²SCAN+rVV10 search for saddles and their ends in the DFT code, with the learned potential PET-MAD choosing the steps, 2 runs (101 atoms): 4,412 to 46,003 s each on 16 vCPUs (AMD EPYC, Intel Xeon).", "rev-vdW-DF2 single point, with a search for lower electronic states, 2 runs (96 to 101 atoms): 256 to 364 s each on 16 vCPUs (AMD EPYC).", "RPBE single point, with a search for lower electronic states, 2 runs (96 to 101 atoms): 367 to 756 s each on 16 vCPUs (Intel Xeon).", "HSE06-D3(BJ) single point, with a search for lower electronic states, 2 runs (96 to 101 atoms): 20 to 28 s each on one H100.", "ωB97M-V single point, with a search for lower electronic states (101 atoms): 52 s on one H100.", "rev-vdW-DF2 single point of a molecule in the DFT code, with a search for lower electronic states (5 atoms): 27 s on 8 vCPUs (AMD EPYC).", "RPBE single point of a molecule in the DFT code, with a search for lower electronic states (5 atoms): 19 s on 8 vCPUs (AMD EPYC).", "HSE06-D3(BJ) single point of a molecule in the DFT code, with a search for lower electronic states (5 atoms): 36 s on 8 vCPUs (AMD EPYC).", "rev-vdW-DF2 single points on 3 structures in the DFT code, with a search for lower electronic states (101 atoms): 1,588 s on 16 vCPUs (AMD EPYC).", "RPBE single points on 3 structures in the DFT code, with a search for lower electronic states (101 atoms): 823 s on 16 vCPUs (AMD EPYC).", "HSE06-D3(BJ) single points on 3 structures in the DFT code, with a search for lower electronic states (101 atoms): 73 s on one H100.", "r²SCAN+rVV10 force constants by finite differences in the DFT code, 4 runs (96 to 101 atoms): 1,539 to 3,467 s each on 16 vCPUs (AMD EPYC, Intel Xeon).", "r²SCAN+rVV10 force constants by finite differences in the DFT code (5 atoms): 164 s on 8 vCPUs (AMD EPYC)."]}